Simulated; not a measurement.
{"formula": "MoS2", "space_group": "P6_3/mmc", "property": "thermal expansion", "method": {"name": "the quasi-harmonic approximation to first order (Grüneisen's relation), by finite displacements in r²SCAN+rVV10", "program": "The DFT code for the forces and stresses, with our own scripts for the phonons and their sums", "known_error": "In our test of r²SCAN+rVV10 on four simple layered crystals, none of them a halide, a metal or a magnet, the mean coefficient was up to 15% from the measured one, and an axis's up to a third."}, "notes": ["The phonons are frozen waves at the 4 distinct wavevectors of a superlattice 12.5 Å across, in supercells of up to 24 atoms, with the crystal pulled and pushed by up to 0.8%. The modes that bend and part the layers lie in a small part of the zone, so our own scripts interpolate the force constants to a dense mesh, leaving out the long-range field of any polar mode.", "The modes and the stiffness are kept as at 0 K, so above 300 K a real crystal's coefficient usually rises further than these do.", "The full quasi-harmonic approximation, which lets the crystal soften as it swells and here, as a simplification, takes each frequency as a straight line in the strain, tends to overshoot in insulators.", "The listed modes are at the volume of 0 K, and their Grüneisen parameters are for pressure from all sides. A single mode's is less sure than a group's, above all at a low frequency.", "Left out are defects, melting and other changes of phase, and any anharmonicity beyond the modes' shift with strain.", "A mean coefficient is over the directions, and at one temperature unless a range is named. The bulk moduli are Reuss's bound. Those at 0 and 300 K are the static lattice's at those temperatures' volumes, so they have only the softening that comes from swelling. The modes are grouped by frequency, and their Grüneisen parameters are weighted by heat capacity. Those, the thermal pressures and any compliances are at the volume of 0 K with zero-point motion, and the mean coefficient is the thermal pressure over three times the modulus there.", "Wavevectors q are in the reciprocal axes of the conventional cell."], "caution": "The crystal's structure or ground state is in some doubt; see the notes after the results.", "structure": {"cell": {"a": 3.176, "c": 12.514}, "sites": [["Mo", "2b", 0, 0, 0.25], ["S", "4f", "1/3", "2/3", 0.1258]], "relaxed_in": "r²SCAN+rVV10", "starting_structure": "a calculated one from the Materials Project"}, "values": {"mean_linear_expansion_at_300_K_1e-6_per_K": 6.7, "expansion_by_axis_at_300_K_1e-6_per_K": {"a": 6.0, "b": 6.0, "c": 8.1}, "thermal_pressure_by_axis_at_300_K_MPa_per_K": {"a": 1.9, "b": 1.9, "c": 0.47}, "compliances_at_0_K_per_TPa": {"S11 + S12": 3.58, "S13": -1.32, "S33": 27.9}, "mean_linear_expansion_by_temperature_1e-6_per_K": {"100 K": 3.6, "200 K": 5.8, "300 K": 6.7, "400 K": 7.1, "500 K": 7.3, "700 K": 7.5, "1000 K": 7.6, "1300 K": 7.6}, "mean_linear_expansion_from_300_to_1000_K_1e-6_per_K": 7.4, "fully_quasi_harmonic_expansion_at_300_K_1e-6_per_K": 7.0, "mean_gruneisen_parameter_at_300_K": 0.36, "mean_frequency_by_third_of_the_modes_cm-1": {"lowest": 158, "middle": 331, "highest": 395}, "gruneisen_parameter_by_third_of_the_modes": {"lowest": 0.5, "middle": 0.3, "highest": 0.2}, "part_of_mean_expansion_by_third_of_the_modes_1e-6_per_K": {"lowest": 3.6, "middle": 1.7, "highest": 1.4}, "thermal_pressure_at_300_K_MPa_per_K": 0.68, "zero_point_swelling_percent_of_volume": 0.39, "volume_at_300_K_Å3_per_atom": 18.37, "density_at_300_K_g_per_cm3": 4.82, "static_bulk_modulus_GPa": 35, "bulk_modulus_at_0_K_GPa": 34, "bulk_modulus_at_300_K_GPa": 32, "heat_capacity_at_constant_pressure_at_300_K_J_per_K_mol_atoms": 20.9, "specific_heat_at_300_K_J_per_g_K": 0.392, "calculated_wavevectors": [{"at": "Γ", "modes_as_cm-1_and_gruneisen_parameter": [[24, 8.3], [24, 8.3], [47, 7.7], [284, 0.16], [284, 0.16], [286, 0.27], [286, 0.27], [383, 0.16], [383, 0.16], [384, 0.21], [384, 0.21], [410, 0.13], [416, 0.36], [470, 0.14], [474, 0.28]]}, {"at": "q = (1/4, 0, 0)", "modes_as_cm-1_and_gruneisen_parameter": [[88, 0.2], [98, 1.3], [113, 0.1], [116, 0.6], [179, 0.2], [182, 0.39], [296, 0.15], [299, 0.31], [325, 0.19], [330, 0.42], [360, 0.19], [362, 0.29], [375, 0.19], [376, 0.25], [410, 0.15], [416, 0.35], [422, 0.17], [426, 0.28]]}, {"at": "M", "modes_as_cm-1_and_gruneisen_parameter": [[157, 0.1], [161, 0.4], [173, -0.01], [178, 0.39], [236, 0.18], [237, 0.2], [306, 0.17], [310, 0.34], [331, 0.25], [336, 0.44], [358, 0.21], [363, 0.38], [363, 0.21], [365, 0.28], [386, 0.25], [387, 0.3], [406, 0.21], [411, 0.35]]}, {"at": "q = (1/4, 1/4, 0)", "modes_as_cm-1_and_gruneisen_parameter": [[165, 0.2], [167, 0.3], [185, 0.1], [188, 0.33], [219, 0.2], [219, 0.21], [322, 0.28], [322, 0.3], [332, 0.13], [341, 0.48], [349, 0.26], [349, 0.29], [375, 0.27], [375, 0.27], [378, 0.25], [379, 0.28], [399, 0.21], [404, 0.35]]}]}, "measured": ["Measured: bulk modulus 53.4 GPa.", "Measured: bulk modulus 53.4 GPa (powder, energy-dispersive synchrotron XRD in a diamond anvil cell).", "Measured: density 5060 kg/m³ (hexagonal, 298 K).", "Measured: density 5 g/cm³ (molybdenite).", "Measured: density 5.06 g/cm³ (molybdenite).", "Measured: heat capacity 15.19 cal/(mol K) (hexagonal).", "Measured: heat capacity 15.2 cal/(mol K) (298 K).", "Measured: heat capacity 63.6 J/(mol K) (298.15 K, evaluated compilation).", "Measured: linear thermal expansion coefficient 5.84 10⁻⁶/K (hexagonal, polycrystal, 300 to 810 K, pellet, 95% dense).", "Measured: linear thermal expansion coefficient 1.9 10⁻⁶/K (hexagonal, in the basal plane, 300 to 1000 K).", "Measured: linear thermal expansion coefficient 8.65 10⁻⁶/K (hexagonal, along c, 300 to 1000 K).", "Measured: volume 17.73 Å³/atom (diffraction).", "Measured: volume 17.86 Å³/atom (diffraction)."], "ground_state": {"method": "r²SCAN+rVV10", "program": "dft", "energy_above_hull_meV_per_atom": 5, "magnetic_order": "none"}, "notes_on_the_results": {"notes": ["As a check, a set that samples the zone more coarsely (the 3 distinct wavevectors of a superlattice 9.5 Å across, in supercells of up to 18 atoms) gives a mean coefficient of 6.5 × 10⁻⁶/K and a mean Grüneisen parameter of 0.35. Along an axis the two sets' coefficients differ by up to 0.6 × 10⁻⁶/K.", "In the coarser set of wavevectors, the Grüneisen parameters of the groups of modes differ by up to 0.03, and their mean frequencies by up to 1%.", "Modes with a negative Grüneisen parameter cancel under 1% of what the rest adds to the mean coefficient. In the coarser set that share is 0%.", "In DFT the crystal has no imaginary mode at the wavevectors that were calculated for these numbers, at the volume that it has at rest. It is stable throughout the zone in the learned potential PET-MAD, on a structure that the potential relaxed and DFT didn't. But in the learned potential PET-OMAD, which relaxes the structure in place of DFT, the crystal gives way to a deformation that keeps its symmetry. None of the distortions that DFT tried, frozen in with nothing relaxed, lowers its energy noticeably. If it has a very soft mode after all, so few wavevectors miss what that adds.", "A separate calculation of its harmonic spectrum, by frozen waves, found no imaginary mode at its own wavevectors.", "The remaining notes are on the crystal's structure and ground state.", "The crystal lies 5 meV per atom above another structure of this formula, a measured one (COD 1531960) in space group P6_3/mmc too but with its atoms arranged differently.", "At its size, the gap in r²SCAN+rVV10 is typically 20 to 40% too narrow, by our tests, and can be under half the real one."]}, "run_times": {"this_property": ["The learned potential PET-OMAD, relaxation and elastic constants (6 atoms): 14 s on 4 vCPUs (Intel Xeon).", "The learned potential PET-MAD, relaxation, and quasi-harmonic phonons in supercells (6-atom unit cell): 62 s on 4 vCPUs (Intel Xeon).", "The learned potential PET-OMat, relaxation (6 atoms): 10 s on 4 vCPUs (AMD EPYC).", "The learned potential PET-MAD, search for soft phonons and shears in small supercells, with nothing relaxed (6-atom unit cell, 17 irreducible q-points): 33 s on 4 vCPUs (AMD EPYC).", "The learned potential PET-OMat, search for soft phonons and shears in small supercells, with nothing relaxed (6-atom unit cell, 17 irreducible q-points): 23 s on 4 vCPUs (AMD EPYC).", "r²SCAN+rVV10 single point, 84 runs: from 6 s (24 atoms, 144 k-points) to 26 s (24 atoms, 56 k-points) on 16 vCPUs (AMD EPYC), summing to 22 min.", "r²SCAN+rVV10 single point, 31 runs: from 5 s (6 atoms, 300 k-points) to 20 s (6 atoms, 240 k-points) on 4 vCPUs (AMD EPYC), summing to 6.1 min.", "Together these used 6.3 vCPU-hours."]}}